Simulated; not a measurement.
{"formula": "Cr5Rh6Si", "space_group": "Immm", "property": "altermagnetism and spin splitting", "method": {"name": "r²SCAN", "program": "dft", "known_error": "Its classing of a given order agreed with a second analysis for all 137 antiferromagnets in our tests, so it is as sure as the calculated order and structure."}, "notes": ["The remaining notes are on the crystal's structure and ground state.", "r²SCAN can give a metal moments that are too large, or that the real one lacks, and can choose the wrong order.", "r²SCAN's large moments on Cr made several metals' volumes over 5% too large in our tests."], "structure": {"cell": {"a": 3.979, "b": 6.889, "c": 11.742}, "sites": [["Cr", "2a", 0, 0, 0], ["Cr", "4i", 0, 0, 0.3128], ["Cr", "4j", 0.5, 0, 0.1499], ["Rh", "4h", 0, 0.2112, 0.5], ["Rh", "8l", 0, 0.2715, 0.1652], ["Si", "2d", 0.5, 0, 0.5]], "relaxed_in": "r²SCAN", "starting_structure": "a calculated one from the Alexandria database"}, "values": {"is_altermagnet": false, "largest_spin_moment_within_a_sphere_μB": 2.92}, "ground_state": {"method": "r²SCAN", "program": "dft", "energy_above_hull_meV_per_atom": 0, "magnetic_order": "antiferromagnetic"}, "notes_on_the_results": {"notes": ["In the calculated order, spins are opposed in all of the Cr1–Cr3 pairs at 2.66 Å and in all of the Cr2–Cr3 pairs at 2.76 Å. An element's sites are numbered as they come in the structure. The real crystal's pattern can be another.", "It isn't an altermagnet, since a translation takes one spin's atoms to the other's, which makes the two spins' bands the same at every k-point. None of the orders that were searched is one."]}}